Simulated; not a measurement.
{"formula": "Sc2Zn3Ge3", "space_group": "Pmmm", "property": "electric field gradients and quadrupole couplings", "method": {"name": "r²SCAN", "program": "dft", "known_error": "In our tests on 74 crystals, 83 quadrupole couplings of various elements lay typically 10% from the measured ones, and within 25% four times in five, though small ones can be far off."}, "notes": ["The gradients are for atoms at rest. Vzz is the tensor's principal value of largest size. A coupling is the size of eQVzz/h, for the isotope's tabulated quadrupole moment Q (Stone, IAEA, INDC(NDS)-0833, 2021). A site's number counts its element's sites in the structure's order."], "caution": "Some of these results are doubtful; see the notes after them.", "values": {"sites": {"Sc": {"Vzz_1e21_V_per_m2": -0.15, "asymmetry": 0.99, "isotope": "45Sc", "quadrupole_coupling_size_MHz": 0.782, "highest_NQR_line_MHz": 0.15}, "Zn1": {"Vzz_1e21_V_per_m2": -3.9, "asymmetry": 0.15, "isotope": "67Zn", "quadrupole_coupling_size_MHz": 11.5, "highest_NQR_line_MHz": 3.43}, "Zn2": {"Vzz_1e21_V_per_m2": 2.36, "asymmetry": 0.71, "isotope": "67Zn", "quadrupole_coupling_size_MHz": 6.95, "highest_NQR_line_MHz": 1.93}, "Ge1": {"Vzz_1e21_V_per_m2": 12.3, "asymmetry": 0.03, "isotope": "73Ge", "quadrupole_coupling_size_MHz": 58.3, "highest_NQR_line_MHz": 9.71}, "Ge2": {"Vzz_1e21_V_per_m2": 14.8, "asymmetry": 0.59, "isotope": "73Ge", "quadrupole_coupling_size_MHz": 70.3, "highest_NQR_line_MHz": 11.4}, "Ge3": {"Vzz_1e21_V_per_m2": 10.7, "asymmetry": 0.39, "isotope": "73Ge", "quadrupole_coupling_size_MHz": 50.7, "highest_NQR_line_MHz": 8.34}}}, "structure": {"cell": {"a": 4.048, "b": 4.185, "c": 7.87}, "sites": [["Sc", "2q", 0, 0, 0.257], ["Zn", "1e", 0, 0.5, 0], ["Zn", "2t", 0.5, 0.5, 0.2384], ["Ge", "1b", 0.5, 0, 0], ["Ge", "1d", 0.5, 0, 0.5], ["Ge", "1g", 0, 0.5, 0.5]], "relaxed_in": "r²SCAN", "starting_structure": "a calculated one from the Alexandria database"}, "ground_state": {"method": "r²SCAN", "program": "dft", "energy_above_hull_meV_per_atom": 79, "magnetic_order": "none"}, "notes_on_the_results": {"notes": ["At Sc, a coarser mesh of k-points changes the gradient by 11%.", "At Zn1, Zn2, Ge1, Ge2 and Ge3, a coarser mesh of k-points may change the gradient by up to a quarter, or by 0.04 × 10²¹ V/m² where it is small.", "Where the asymmetry is near 1, Vzz's sign and axis say little."]}, "run_times": {"this_property": ["r²SCAN single point with electric field gradients, 2 runs (8 atoms): 15 s (1,452 k-points) and 26 s (2,940 k-points) on 16 vCPUs (AMD EPYC)."]}}